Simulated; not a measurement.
{"formula": "ZrSnTe3", "space_group": "Pnma", "property": "relaxed structure and formation energy", "method": {"name": "r²SCAN+rVV10", "program": "dft", "known_error": "On crystals of molecules or chains in our tests, it missed measured formation enthalpies by 0.07 eV per atom and volumes by 3% on average. Its competing phases and elements may have used any of our builds. Put on one zero, their energies agreed within 0.13 meV per atom in nine of ten, but about one magnetic run in fifty ended in another state."}, "notes": ["A learned potential took the relaxation's first steps, and DFT finished it. No distortion of lower symmetry was looked for, except any that an order of spins or orbitals brings, so the crystal may be unstable against one.", "The values with spin–orbit coupling rest on a further run, with no atom moved. All the others leave it out.", "The hull is built from a list of measured and predicted phases of these elements, in the same method. Most of those were relaxed by a learned potential and then loosely by DFT, which in a few left the potential's cell as it was.", "In our tests the cohesive energies of 22 transition metals missed by 0.4 eV per atom on average, and a compound carries its elements' errors in proportion.", "A label such as Te1 counts that element's sites, in the structure's order.", "The formation energy is relative to ω-Zr (lower in r²SCAN+rVV10 than its usual form), grey Sn and trigonal Te.", "Our list of phases has no other structure of this formula, so none was compared.", "Its band edges weren't searched for again with spin–orbit coupling, so its gap with that may be too wide. Its two gaps alone don't show whether spin–orbit coupling has inverted the bands.", "With spin–orbit coupling a gap in r²SCAN+rVV10 is usually too narrow, unless the bands are inverted, so it needn't be nearer the real one than the gap without."], "caution": "Some of these results are doubtful; see the notes after them.", "structure": {"cell": {"a": 10.411, "b": 4.1, "c": 15.469}, "sites": [["Zr", "4c", 0.1569, 0.25, 0.0465], ["Sn", "4c", 0.0573, 0.25, 0.6588], ["Te", "4c", 0.0151, 0.25, 0.8857], ["Te", "4c", 0.1692, 0.25, 0.4809], ["Te", "4c", 0.2647, 0.25, 0.2197]], "relaxed_in": "r²SCAN+rVV10", "before_relaxation": {"source": "a guess, made by putting other elements into another crystal's structure, and relaxing or resizing it with learned potentials", "space_group": "Pnma", "cell": {"a": 10.591, "b": 4.14, "c": 15.744}, "sites": [["Zr", "4c", 0.1547, 0.25, 0.0474], ["Sn", "4c", 0.064, 0.25, 0.6517], ["Te", "4c", 0.0156, 0.25, 0.8875], ["Te", "4c", 0.1769, 0.25, 0.4801], ["Te", "4c", 0.2653, 0.25, 0.2157]]}}, "values": {"formation_energy_eV_per_atom": -0.725, "energy_above_hull_meV_per_atom": 22, "cohesive_energy_eV_per_atom": 4.12, "band_gap_eV": 0.37, "gap_is_direct": false, "least_direct_gap_eV": 0.39, "density_g_per_cm3": 5.96, "volume_Å3_per_atom": 33.02, "magnetic_order": "none", "formation_energy_with_spin_orbit_eV_per_atom": -0.716, "band_gap_with_spin_orbit_eV": 0.21, "least_direct_gap_with_spin_orbit_eV": 0.24, "dimensions_of_bonding": 1, "is_polar": false, "nearest_neighbours_Å": {"Zr–Te": 2.89, "Sn–Te": 2.92}, "neighbours": {"Zr": "6 Te (1 at 2.89, 1 at 2.91 and 4 at 2.92 Å) [ZrTe₆ octahedron, angles 85 to 95°]", "Sn": "4 Te (2 at 2.92, 1 at 2.99 and 1 at 3.54 Å) [SnTe₄, all to one side, with angles of 76, 89, 93 and 164°; 2 more Te at 3.80 Å]", "Te1": "3 Zr (1 at 2.89 and 2 at 2.92 Å) and 1 Sn at 3.54 Å", "Te2": "2 Zr at 2.92 Å and 1 Sn at 2.99 Å", "Te3": "1 Zr at 2.91 Å and 2 Sn at 2.92 Å"}, "lowest_mixture_of_other_formulas": [{"formula": "ZrTe2", "space_group": "P-3m1", "share_of_atoms": 0.6, "formation_energy_eV_per_atom": -1.057, "structure_is_from": "the Materials Project"}, {"formula": "SnTe", "space_group": "Fm-3m", "share_of_atoms": 0.4, "formation_energy_eV_per_atom": -0.283, "structure_is_from": "the Materials Project"}], "energy_above_that_mixture_meV_per_atom": 22}, "notes_on_the_results": {"notes": ["With a gap as narrow as this crystal's, r²SCAN+rVV10 can put the wrong valley lowest, as it does in Ge.", "Through its 6 Te, Zr shares edges with 4 Zr and 2 Sn, and corners with 3 Sn. Through its 4 Te, Sn shares edges with 2 Zr, and corners with 3 Zr and 2 Sn (Sn–Te–Sn 89°).", "The strongest bonds, judged by their lengths, form chains, and the shortest contact between those is Sn–Te at 3.54 Å.", "No moments survive from a start with parallel spins.", "The band gap is indirect, from a point near k = (0.22, 0, 0.31) to the zone-boundary point k = (0.5, 0, 0). At their nearest, the two edges' k-points lie 0.21 Å⁻¹ apart. The least direct gap lies at a point near k = (0.25, 0, 0.33). Here k is in the reciprocal axes of the conventional cell.", "In r²SCAN+rVV10, a gap as narrow as this crystal's is often half the real one, or less."]}, "run_times": {"relaxation_and_ground_state": ["The learned potential PET-MAD, first guess at the structure, which DFT may not use (20 atoms): 10 s on 4 vCPUs (Intel Xeon).", "r²SCAN+rVV10 single point, 2 runs (20 atoms): 18 s (20 k-points) and 39 s (16 k-points, spin-polarised) on 4 vCPUs (AMD EPYC).", "r²SCAN+rVV10 single point (20 atoms, 64 k-points): 15 s on 16 vCPUs (AMD EPYC).", "r²SCAN+rVV10 relaxation, 2 runs (20 atoms): 18 s (60 k-points, 2 steps) and 33 s (36 k-points, 9 steps) on 16 vCPUs (AMD EPYC).", "r²SCAN+rVV10 single point with band energies, 3 runs (20 atoms, 32 k-points): from 14 s (bands at 10 k-points) to 26 s (bands at 65 k-points) on 16 vCPUs (AMD EPYC), summing to 59 s.", "r²SCAN+rVV10+SOC single point with band energies (20 atoms, 20 k-points, bands at 12 k-points): 35 s on 16 vCPUs (AMD EPYC).", "Together these used 47 vCPU-minutes."]}}